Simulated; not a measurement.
{"formula": "Y2InCl7", "space_group": "Pnma", "property": "refractive index and optical absorption", "method": {"name": "r²SCAN+rVV10 by independent particles, moved to HSE06's gap, without excitons, local fields, phonons or spin–orbit coupling", "program": "dft", "known_error": "In our tests on 54 crystals with direct gaps over 1.2 eV, it missed the refractive index measured below the gap by 3% on average, while Abbe numbers were about a quarter too high, and absorption near the edge was often only half the measured."}, "notes": ["The onsets rest on HSE06's gap, which is too narrow in such halides, and leave out excitons, which lower a real edge and so take back part of that error. In our tests on five, that gap lay from 1.5 eV under the measured edge of absorption to 0.3 above it.", "The remaining notes are on the crystal's structure and ground state.", "The gap of a halide in r²SCAN+rVV10 is typically 25 to 35% too narrow, by our tests."], "values": {"refractive_index_at_long_wavelengths": 1.9, "electronic_permittivity": 3.62, "refractive_index_at_589_nm": 1.95, "refractive_index_at_589_nm_by_polarisation": {"along a": 1.93, "along b": 1.97, "along c": 1.95}, "birefringence_at_long_wavelengths": 0.034, "birefringence_at_589_nm": 0.036, "abbe_number": 27, "onset_of_direct_absorption_at_1_per_μm_eV": 4.95, "onset_above_band_gap_eV": 0.25, "onset_of_direct_absorption_at_10_per_μm_eV": 5.16, "direct_absorption_at_589_nm_per_μm": 0, "efficiency_of_an_ideal_solar_cell_0.5_μm_thick_by_direct_absorption_percent": 0.0}, "structure": {"cell": {"a": 12.439, "b": 6.867, "c": 12.61}, "sites": [["Y", "4c", 0.2336, 0.25, 0.0337], ["Y", "4c", 0.2488, 0.25, 0.3354], ["In", "4c", 0.039, 0.25, 0.6987], ["Cl", "4c", 0.4005, 0.25, 0.1812], ["Cl", "8d", 0.1113, 0.0098, 0.9139], ["Cl", "8d", 0.1268, 0.0084, 0.4539], ["Cl", "8d", 0.1696, 0.0026, 0.1871]], "relaxed_in": "r²SCAN+rVV10", "starting_structure": "a measured one from the Crystallography Open Database"}, "ground_state": {"method": "r²SCAN+rVV10", "program": "dft", "energy_above_hull_meV_per_atom": 0, "magnetic_order": "none"}, "notes_on_the_results": {"notes": ["Every transition is moved up by 0.70 eV, which makes the least direct gap 4.84 eV, as in HSE06. The band gap in HSE06 is 4.70 eV, and without phonons nothing is absorbed between the two.", "The transition across r²SCAN+rVV10's least direct gap, at Γ, is forbidden or nearly so: its Kane energy 2|p|²/m is under 0.01 eV. The first transition at that point whose mean Kane energy is 1 eV or more lies 0.60 eV higher.", "Some polarisation reaches 1 per μm at 4.91 eV, and at 5.09 eV all of them do, a spread of 0.18 eV. By axis, it is first reached at 4.91 eV along a, 5.09 eV along b and 4.95 eV along c.", "Up to 12 eV, the mean ε₂, smoothed by 0.1 eV, has peaks of 5.0 at 6.7 eV and 4.9 at 8.4 eV."]}, "run_times": {"this_property": ["HSE06 single point with band energies (40 atoms, 4 k-points, bands at 7 k-points): 39 s on 32 vCPUs (AMD EPYC).", "r²SCAN+rVV10 single point with independent-particle optics (40 atoms, 16 k-points, 400 bands, k·p interpolation between the k-points): 89 s on 16 vCPUs (AMD EPYC).", "r²SCAN+rVV10 single point with independent-particle optics (40 atoms, 16 k-points, 1 k-point for the optics, 134 empty bands): 46 s on 16 vCPUs (AMD EPYC).", "Together these used 57 vCPU-minutes."]}}